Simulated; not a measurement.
{"series": "Adatoms on monolayer GeSe", "what_changes": "what is put in", "about": "These values are gathered from the members' own records, and the series may have further members that aren't given here. A pair of members is compared in the methods that have both. The methods disagree on it if two put it in opposite orders, each by more than any stated margin, and it's otherwise too close to tell if one is within that margin. Signs are counted likewise. A percentage is null where the mean size is within the margin. Agreement between methods doesn't show that they're right.", "quantities": [{"quantity": "the neutral defect's formation energy, with every element from its own phase, in eV", "methods_and_checks": ["Plane-wave DFT, of single defects or pairs in free-standing monolayers, in cells of 72 to 252 sites at Γ, with no spin–orbit coupling. Each charge's lowest shape and spin was searched for, and charged cells are corrected to a lone defect. HSE06, r²SCAN+rVV10 and rev-vdW-DF2 are relaxed on their own lattices. The screened hybrid, whose exact exchange follows the sheet's screening, is a single point on HSE06's structure. X_Y is X on a site of Y, v a vacancy, ad an adatom and i an interstitial. The levels missed their lab check, by about 15% of the gap against 12 that were measured on substrates, and ordered those no better than chance. HSE06's type of doping was right in 24 of 26 cases. No formation energy was checked against a measurement."], "members": [{"member": "H_ad", "note": "In rev-vdW-DF2 a carrier spreads over the cell, unlike in HSE06. At the charge 0, r²SCAN+rVV10 has another shape or spin than HSE06, and rev-vdW-DF2 starts from that.", "HSE06": 1.09, "r²SCAN+rVV10": 1.0, "rev-vdW-DF2": 0.99}, {"member": "Li_ad", "note": "In rev-vdW-DF2 a carrier spreads over the cell, unlike in HSE06.", "HSE06": 0.14, "r²SCAN+rVV10": 0.08, "rev-vdW-DF2": 0.1}, {"member": "C_ad", "note": "At the charge 0 the same atoms were 0.9 eV lower as another defect, in HSE06, which isn't counted.", "HSE06": 3.84, "r²SCAN+rVV10": 3.78, "rev-vdW-DF2": 3.78}, {"member": "N_ad", "note": "In rev-vdW-DF2 a carrier spreads over the cell, unlike in HSE06. At the charge 0 the same atoms were 0.2 eV lower as another defect, in HSE06, which isn't counted.", "HSE06": 2.65, "r²SCAN+rVV10": 2.4, "rev-vdW-DF2": 2.06}, {"member": "O_ad", "note": "In HSE06 the neutral adatom has moved one of the sheet's atoms 1.3 Å off its site, so this isn't a plain adatom's value. At the charge 0 the same atoms were 0.4 eV lower as another defect, in HSE06, which isn't counted.", "HSE06": -1.16, "r²SCAN+rVV10": -1.32, "rev-vdW-DF2": -0.95}, {"member": "F_ad", "note": "In rev-vdW-DF2 a carrier spreads over the cell, unlike in HSE06.", "HSE06": -2.31, "r²SCAN+rVV10": -2.55, "rev-vdW-DF2": -2.72}, {"member": "Na_ad", "note": "At the charge 0, r²SCAN+rVV10 has another shape or spin than HSE06, and rev-vdW-DF2 starts from that.", "HSE06": 0.25, "r²SCAN+rVV10": 0.03, "rev-vdW-DF2": 0.09}, {"member": "Al_ad", "note": "In HSE06 the neutral adatom has moved one of the sheet's atoms 1.4 Å off its site, so this isn't a plain adatom's value. At the charge 0 the same atoms were 0.5 eV lower as another defect, in HSE06, which isn't counted.", "HSE06": 1.63, "r²SCAN+rVV10": 1.73, "rev-vdW-DF2": 1.68}, {"member": "Cl_ad", "note": "In rev-vdW-DF2 a carrier spreads over the cell, unlike in HSE06.", "HSE06": -0.66, "r²SCAN+rVV10": -0.95, "rev-vdW-DF2": -1.12}, {"member": "K_ad", "note": "At the charge 0, r²SCAN+rVV10 has another shape or spin than HSE06, and rev-vdW-DF2 starts from that.", "HSE06": -0.19, "r²SCAN+rVV10": -0.47, "rev-vdW-DF2": -0.33}, {"member": "Ni_ad", "note": "Its reservoir is a metal that HSE06 suits poorly. At the charge 0 the same atoms were 0.3 eV lower as another defect, in HSE06, which isn't counted.", "HSE06": 1.08, "r²SCAN+rVV10": 1.29, "rev-vdW-DF2": 0.88}, {"member": "Cu_ad", "note": "In HSE06 the neutral adatom has moved one of the sheet's atoms 1.5 Å off its site, so this isn't a plain adatom's value. In rev-vdW-DF2 a carrier spreads over the cell, unlike in HSE06.", "HSE06": 1.21, "r²SCAN+rVV10": 1.38, "rev-vdW-DF2": 1.4}, {"member": "Ge_ad", "note": "At the charge 0 the same atoms were 0.1 eV lower as another defect, in HSE06, which isn't counted.", "HSE06": 1.57, "r²SCAN+rVV10": 1.65, "rev-vdW-DF2": 1.61}, {"member": "Se_ad", "HSE06": 0.2, "r²SCAN+rVV10": 0.22, "rev-vdW-DF2": 0.62}, {"member": "Y_ad", "note": "In HSE06 the neutral adatom has moved one of the sheet's atoms 1.4 Å off its site, so this isn't a plain adatom's value. At the charge 0 the same atoms were 2.2 eV lower as another defect, in HSE06, which isn't counted.", "HSE06": 0.81, "r²SCAN+rVV10": 0.77, "rev-vdW-DF2": 1.22}, {"member": "Pd_ad", "note": "Its reservoir is a metal that HSE06 suits poorly. In HSE06 the neutral adatom has moved one of the sheet's atoms 1.4 Å off its site, so this isn't a plain adatom's value.", "HSE06": 0.36, "r²SCAN+rVV10": 0.79, "rev-vdW-DF2": 1.04}, {"member": "In_ad", "note": "In rev-vdW-DF2 a carrier spreads over the cell, unlike in HSE06.", "HSE06": 1.1, "r²SCAN+rVV10": 1.1, "rev-vdW-DF2": 1.04}, {"member": "Sb_ad", "HSE06": 1.73, "r²SCAN+rVV10": 1.81, "rev-vdW-DF2": 1.82}, {"member": "Hf_ad", "note": "In HSE06 the neutral adatom has moved one of the sheet's atoms 1.3 Å off its site, so this isn't a plain adatom's value. At the charge 0 the same atoms were 2.9 eV lower as another defect, in HSE06, which isn't counted.", "HSE06": 2.87, "r²SCAN+rVV10": 2.89, "rev-vdW-DF2": 3.22}, {"member": "Pt_ad", "note": "Its reservoir is a metal that HSE06 suits poorly. In HSE06 the neutral adatom has moved one of the sheet's atoms 1.4 Å off its site, so this isn't a plain adatom's value.", "HSE06": 0.26, "r²SCAN+rVV10": 0.67, "rev-vdW-DF2": 0.94}, {"member": "Au_ad", "HSE06": 1.56, "r²SCAN+rVV10": 1.79, "rev-vdW-DF2": 1.76}, {"member": "Bi_ad", "HSE06": 1.76, "r²SCAN+rVV10": 1.84, "rev-vdW-DF2": 1.89}], "agreement": {"margin": 0.1, "all methods": {"on_each_member's_sign": {"agree": 20, "disagree": 0, "too_close_to_tell": 2}, "on_each_pair's_order": {"agree": 202, "disagree": 7, "too_close_to_tell": 22}}, "r²SCAN+rVV10 against HSE06": {"on_each_member's_sign": {"agree": 20, "disagree": 0, "too_close_to_tell": 2}, "on_each_pair's_order": {"agree": 212, "disagree": 0, "too_close_to_tell": 19}, "mean_difference": 0.00636, "mean_absolute_difference_as_percent_of_the_mean_size": 12.4, "mean_absolute_difference_in_changes_between_members_as_percent_of_their_mean_size": 15.4}, "rev-vdW-DF2 against HSE06": {"on_each_member's_sign": {"agree": 20, "disagree": 0, "too_close_to_tell": 2}, "on_each_pair's_order": {"agree": 206, "disagree": 5, "too_close_to_tell": 20}, "mean_difference": 0.0559, "mean_absolute_difference_as_percent_of_the_mean_size": 19.9, "mean_absolute_difference_in_changes_between_members_as_percent_of_their_mean_size": 24.8}}}, {"quantity": "the (+1/0) level, in eV above the middle of each method's own gap", "methods_and_checks": ["Plane-wave DFT, of single defects or pairs in free-standing monolayers, in cells of 72 to 252 sites at Γ, with no spin–orbit coupling. Each charge's lowest shape and spin was searched for, and charged cells are corrected to a lone defect. HSE06, r²SCAN+rVV10 and rev-vdW-DF2 are relaxed on their own lattices. The screened hybrid, whose exact exchange follows the sheet's screening, is a single point on HSE06's structure. X_Y is X on a site of Y, v a vacancy, ad an adatom and i an interstitial. The levels missed their lab check, by about 15% of the gap against 12 that were measured on substrates, and ordered those no better than chance. HSE06's type of doping was right in 24 of 26 cases. No formation energy was checked against a measurement."], "members": [{"member": "H_ad", "note": "HSE06's gap is 1.91 eV. In rev-vdW-DF2 a carrier spreads over the cell, unlike in HSE06. At the charge 0, r²SCAN+rVV10 has another shape or spin than HSE06, and rev-vdW-DF2 starts from that. In HSE06 the charge 0 is never the lowest (negative U).", "HSE06": 0.24, "screened hybrid": 0.17, "r²SCAN+rVV10": 0.09, "rev-vdW-DF2": -0.18}, {"member": "Li_ad", "note": "HSE06's gap is 1.91 eV. In rev-vdW-DF2 a carrier spreads over the cell, unlike in HSE06. In HSE06 the charge 0 is never the lowest (negative U).", "HSE06": 0.48, "screened hybrid": 0.43, "r²SCAN+rVV10": 0.42, "rev-vdW-DF2": 0.25}, {"member": "C_ad", "note": "HSE06's gap is 1.91 eV. At the charge +1 the same atoms were 1.0 eV lower as another defect, in HSE06, which isn't counted. At the charge 0 the same atoms were 0.9 eV lower as another defect, in HSE06, which isn't counted.", "HSE06": -1.13, "screened hybrid": -1.14, "r²SCAN+rVV10": -1.07}, {"member": "N_ad", "note": "HSE06's gap is 1.91 eV. In rev-vdW-DF2 a carrier spreads over the cell, unlike in HSE06. At the charge 0 the same atoms were 0.2 eV lower as another defect, in HSE06, which isn't counted.", "HSE06": -0.48, "screened hybrid": -0.61, "r²SCAN+rVV10": -0.63, "rev-vdW-DF2": -0.9}, {"member": "O_ad", "note": "No such level was found in or near the gap, though a (+2/0) level was."}, {"member": "F_ad", "note": "HSE06's gap is 1.91 eV. In rev-vdW-DF2 a carrier spreads over the cell, unlike in HSE06. In HSE06 the charge 0 is never the lowest (negative U).", "HSE06": -0.09, "screened hybrid": -0.19, "r²SCAN+rVV10": -0.24, "rev-vdW-DF2": -0.79}, {"member": "Na_ad", "note": "HSE06's gap is 1.91 eV. At the charge 0, r²SCAN+rVV10 has another shape or spin than HSE06, and rev-vdW-DF2 starts from that. In HSE06 the charge 0 is never the lowest (negative U).", "HSE06": 0.5, "screened hybrid": 0.45, "r²SCAN+rVV10": 0.36, "rev-vdW-DF2": 0.14}, {"member": "Al_ad", "note": "HSE06's gap is 1.91 eV. In HSE06 the neutral adatom has moved one of the sheet's atoms 1.4 Å off its site, so this level may join two forms. At the charge 0 the same atoms were 0.5 eV lower as another defect, in HSE06, which isn't counted.", "HSE06": 0.14, "screened hybrid": -0.02, "r²SCAN+rVV10": 0.08, "rev-vdW-DF2": 0.3}, {"member": "Cl_ad", "note": "HSE06's gap is 1.91 eV. In rev-vdW-DF2 a carrier spreads over the cell, unlike in HSE06. In HSE06 the charge 0 is never the lowest (negative U).", "HSE06": -0.27, "screened hybrid": -0.37, "r²SCAN+rVV10": -0.41, "rev-vdW-DF2": -0.94}, {"member": "K_ad", "note": "HSE06's gap is 1.91 eV. At the charge 0, r²SCAN+rVV10 has another shape or spin than HSE06, and rev-vdW-DF2 starts from that. In HSE06 the charge 0 is never the lowest (negative U).", "HSE06": 0.54, "screened hybrid": 0.5, "r²SCAN+rVV10": 0.42, "rev-vdW-DF2": 0.24}, {"member": "Ni_ad", "note": "HSE06's gap is 1.91 eV. At the charge +1, r²SCAN+rVV10 has another shape or spin than HSE06, and rev-vdW-DF2 starts from that. At the charge 0 the same atoms were 0.3 eV lower as another defect, in HSE06, which isn't counted.", "HSE06": -0.41, "screened hybrid": -0.71, "r²SCAN+rVV10": -0.73}, {"member": "Cu_ad", "note": "HSE06's gap is 1.91 eV. In HSE06 the neutral adatom has moved one of the sheet's atoms 1.5 Å off its site, so this level may join two forms. In rev-vdW-DF2 a carrier spreads over the cell, unlike in HSE06. In HSE06 the charge 0 is never the lowest (negative U).", "HSE06": -0.14, "screened hybrid": -0.31, "r²SCAN+rVV10": -0.45, "rev-vdW-DF2": -0.23}, {"member": "Ge_ad", "note": "HSE06's gap is 1.91 eV. At the charge 0 the same atoms were 0.1 eV lower as another defect, in HSE06, which isn't counted.", "HSE06": -0.47, "screened hybrid": -0.47, "r²SCAN+rVV10": -0.46, "rev-vdW-DF2": -0.47}, {"member": "Se_ad", "note": "HSE06's gap is 1.91 eV. The defect overlaps its images, so this value depends on the cell's size.", "HSE06": -1.18, "screened hybrid": -1.26}, {"member": "Y_ad", "note": "HSE06's gap is 1.91 eV. In HSE06 the neutral adatom has moved one of the sheet's atoms 1.4 Å off its site, so this isn't a plain adatom's value. At the charge 0 the same atoms were 2.2 eV lower as another defect, in HSE06, which isn't counted.", "HSE06": 0.06, "screened hybrid": -0.01, "r²SCAN+rVV10": -0.07, "rev-vdW-DF2": -0.15}, {"member": "Pd_ad", "note": "HSE06's gap is 1.91 eV. In HSE06 the neutral adatom has moved one of the sheet's atoms 1.4 Å off its site, so this level may join two forms.", "HSE06": -0.91, "screened hybrid": -0.96, "r²SCAN+rVV10": -1.02}, {"member": "In_ad", "note": "HSE06's gap is 1.91 eV. In rev-vdW-DF2 a carrier spreads over the cell, unlike in HSE06.", "HSE06": 0.36, "screened hybrid": 0.32, "r²SCAN+rVV10": 0.27, "rev-vdW-DF2": 0.23}, {"member": "Sb_ad", "note": "HSE06's gap is 1.91 eV.", "HSE06": -0.18, "screened hybrid": -0.28, "r²SCAN+rVV10": -0.27, "rev-vdW-DF2": -0.37}, {"member": "Hf_ad", "note": "HSE06's gap is 1.91 eV. In HSE06 the neutral adatom has moved one of the sheet's atoms 1.3 Å off its site, so this isn't a plain adatom's value. At the charge 0 the same atoms were 2.9 eV lower as another defect, in HSE06, which isn't counted.", "HSE06": 0.01, "screened hybrid": -0.07, "r²SCAN+rVV10": -0.14, "rev-vdW-DF2": -0.15}, {"member": "Pt_ad", "note": "HSE06's gap is 1.91 eV. In HSE06 the neutral adatom has moved one of the sheet's atoms 1.4 Å off its site, so this level may join two forms. At the charge +1, r²SCAN+rVV10 has another shape or spin than HSE06, and rev-vdW-DF2 starts from that. At the charge +1 the carrier is lower when spread over the cell in HSE06 and r²SCAN+rVV10, where a higher state that holds it is counted. In HSE06 the charge +1 is never the lowest (negative U).", "HSE06": -1.3, "screened hybrid": -1.38, "r²SCAN+rVV10": -1.33}, {"member": "Au_ad", "note": "HSE06's gap is 1.91 eV.", "HSE06": -0.2, "screened hybrid": -0.29, "r²SCAN+rVV10": -0.34, "rev-vdW-DF2": -0.48}, {"member": "Bi_ad", "note": "HSE06's gap is 1.91 eV.", "HSE06": -0.2, "screened hybrid": -0.28, "r²SCAN+rVV10": -0.27, "rev-vdW-DF2": -0.33}], "agreement": {"margin": 0.1, "all methods": {"on_each_member's_sign": {"agree": 16, "disagree": 1, "too_close_to_tell": 4}, "on_each_pair's_order": {"agree": 165, "disagree": 9, "too_close_to_tell": 36}}, "screened hybrid against HSE06": {"on_each_member's_sign": {"agree": 17, "disagree": 0, "too_close_to_tell": 4}, "on_each_pair's_order": {"agree": 183, "disagree": 0, "too_close_to_tell": 27}, "mean_difference": -0.0881, "mean_absolute_difference_as_percent_of_the_mean_size": 19.9, "mean_absolute_difference_in_changes_between_members_as_percent_of_their_mean_size": 10.4}, "r²SCAN+rVV10 against HSE06": {"on_each_member's_sign": {"agree": 15, "disagree": 0, "too_close_to_tell": 5}, "on_each_pair's_order": {"agree": 162, "disagree": 0, "too_close_to_tell": 28}, "mean_difference": -0.117, "mean_absolute_difference_as_percent_of_the_mean_size": 30.6, "mean_absolute_difference_in_changes_between_members_as_percent_of_their_mean_size": 16.3}, "rev-vdW-DF2 against HSE06": {"on_each_member's_sign": {"agree": 12, "disagree": 1, "too_close_to_tell": 3}, "on_each_pair's_order": {"agree": 82, "disagree": 5, "too_close_to_tell": 33}, "mean_difference": -0.258, "mean_absolute_difference_as_percent_of_the_mean_size": 102.1, "mean_absolute_difference_in_changes_between_members_as_percent_of_their_mean_size": 65.4}}}, {"quantity": "the (0/-1) level, in eV above the middle of each method's own gap", "methods_and_checks": ["Plane-wave DFT, of single defects or pairs in free-standing monolayers, in cells of 72 to 252 sites at Γ, with no spin–orbit coupling. Each charge's lowest shape and spin was searched for, and charged cells are corrected to a lone defect. HSE06, r²SCAN+rVV10 and rev-vdW-DF2 are relaxed on their own lattices. The screened hybrid, whose exact exchange follows the sheet's screening, is a single point on HSE06's structure. X_Y is X on a site of Y, v a vacancy, ad an adatom and i an interstitial. The levels missed their lab check, by about 15% of the gap against 12 that were measured on substrates, and ordered those no better than chance. HSE06's type of doping was right in 24 of 26 cases. No formation energy was checked against a measurement."], "members": [{"member": "H_ad", "note": "HSE06's gap is 1.91 eV. In rev-vdW-DF2 a carrier spreads over the cell, unlike in HSE06. At the charge 0, r²SCAN+rVV10 has another shape or spin than HSE06, and rev-vdW-DF2 starts from that. In HSE06 the charge 0 is never the lowest (negative U).", "HSE06": -0.17, "screened hybrid": -0.14, "r²SCAN+rVV10": -0.04, "rev-vdW-DF2": 0.2}, {"member": "Li_ad", "note": "HSE06's gap is 1.91 eV. In rev-vdW-DF2 a carrier spreads over the cell, unlike in HSE06. In HSE06 the charge 0 is never the lowest (negative U).", "HSE06": 0.25, "screened hybrid": 0.28, "r²SCAN+rVV10": 0.32, "rev-vdW-DF2": 0.5}, {"member": "C_ad", "note": "HSE06's gap is 1.91 eV. At the charge 0 the same atoms were 0.9 eV lower as another defect, in HSE06, which isn't counted. At the charge -1 the same atoms were 1.2 eV lower as another defect, in r²SCAN+rVV10, which isn't counted.", "HSE06": 0.43, "screened hybrid": 0.34, "r²SCAN+rVV10": 0.34, "rev-vdW-DF2": 0.1}, {"member": "N_ad", "note": "HSE06's gap is 1.91 eV. In rev-vdW-DF2 a carrier spreads over the cell, unlike in HSE06. At the charge 0 the same atoms were 0.2 eV lower as another defect, in HSE06, which isn't counted.", "HSE06": -0.45, "screened hybrid": -0.43, "r²SCAN+rVV10": -0.37, "rev-vdW-DF2": -0.27}, {"member": "O_ad", "note": "HSE06's gap is 1.91 eV. In HSE06 the neutral adatom has moved one of the sheet's atoms 1.3 Å off its site, so this isn't a plain adatom's value. At the charge -1, r²SCAN+rVV10 has another shape or spin than HSE06, and rev-vdW-DF2 starts from that. At the charge 0 the same atoms were 0.4 eV lower as another defect, in HSE06, which isn't counted. In HSE06 the charge -1 is never the lowest (negative U).", "HSE06": 0.5, "screened hybrid": 0.44, "r²SCAN+rVV10": 0.4}, {"member": "F_ad", "note": "HSE06's gap is 1.91 eV. In rev-vdW-DF2 a carrier spreads over the cell, unlike in HSE06. In HSE06 the charge 0 is never the lowest (negative U).", "HSE06": -0.41, "screened hybrid": -0.39, "r²SCAN+rVV10": -0.33, "rev-vdW-DF2": -0.26}, {"member": "Na_ad", "note": "HSE06's gap is 1.91 eV. At the charge 0, r²SCAN+rVV10 has another shape or spin than HSE06, and rev-vdW-DF2 starts from that. In HSE06 the charge 0 is never the lowest (negative U).", "HSE06": 0.28, "screened hybrid": 0.32, "r²SCAN+rVV10": 0.42, "rev-vdW-DF2": 0.49}, {"member": "Al_ad", "note": "HSE06's gap is 1.91 eV. In HSE06 the neutral adatom has moved one of the sheet's atoms 1.4 Å off its site, so this isn't a plain adatom's value. At the charge 0 the same atoms were 0.5 eV lower as another defect, in HSE06, which isn't counted.", "HSE06": 0.24, "screened hybrid": 0.29, "r²SCAN+rVV10": 0.25, "rev-vdW-DF2": 0.08}, {"member": "Cl_ad", "note": "HSE06's gap is 1.91 eV. In rev-vdW-DF2 a carrier spreads over the cell, unlike in HSE06. In HSE06 the charge 0 is never the lowest (negative U).", "HSE06": -0.36, "screened hybrid": -0.33, "r²SCAN+rVV10": -0.29, "rev-vdW-DF2": -0.26}, {"member": "K_ad", "note": "HSE06's gap is 1.91 eV. At the charge 0, r²SCAN+rVV10 has another shape or spin than HSE06, and rev-vdW-DF2 starts from that. In HSE06 the charge 0 is never the lowest (negative U).", "HSE06": 0.38, "screened hybrid": 0.41, "r²SCAN+rVV10": 0.5, "rev-vdW-DF2": 0.55}, {"member": "Ni_ad", "note": "HSE06's gap is 1.91 eV. At the charge 0 the same atoms were 0.3 eV lower as another defect, in HSE06, which isn't counted.", "HSE06": 0.08, "screened hybrid": 0.24, "r²SCAN+rVV10": 0.27, "rev-vdW-DF2": 0.61}, {"member": "Cu_ad", "note": "HSE06's gap is 1.91 eV. In HSE06 the neutral adatom has moved one of the sheet's atoms 1.5 Å off its site, so this isn't a plain adatom's value. In HSE06 the charge 0 is never the lowest (negative U).", "HSE06": -0.15, "screened hybrid": -0.19, "r²SCAN+rVV10": -0.13}, {"member": "Ge_ad", "note": "HSE06's gap is 1.91 eV. At the charge 0 the same atoms were 0.1 eV lower as another defect, in HSE06, which isn't counted.", "HSE06": 0.71, "screened hybrid": 0.65, "r²SCAN+rVV10": 0.65, "rev-vdW-DF2": 0.49}, {"member": "Se_ad", "note": "HSE06's gap is 1.91 eV. In rev-vdW-DF2 a carrier spreads over the cell, unlike in HSE06. In HSE06 the charge -1 is never the lowest (negative U).", "HSE06": 0.68, "screened hybrid": 0.65, "r²SCAN+rVV10": 0.63, "rev-vdW-DF2": 0.19}, {"member": "Y_ad", "note": "HSE06's gap is 1.91 eV. In HSE06 the neutral adatom has moved one of the sheet's atoms 1.4 Å off its site, so this isn't a plain adatom's value. In HSE06 and the screened hybrid the perfect sheet's own level for trapped electrons is deeper than this one or within 0.2 eV of it, so in this step the defect holds them little better, if at all. At the charge -1, r²SCAN+rVV10 has another shape or spin than HSE06, and rev-vdW-DF2 starts from that. At the charge 0 the same atoms were 2.2 eV lower as another defect, in HSE06, which isn't counted.", "HSE06": 0.94, "screened hybrid": 0.96, "r²SCAN+rVV10": 0.87, "rev-vdW-DF2": 0.72}, {"member": "Pd_ad", "note": "HSE06's gap is 1.91 eV. In HSE06 the neutral adatom has moved one of the sheet's atoms 1.4 Å off its site, so this isn't a plain adatom's value. In rev-vdW-DF2 a carrier spreads over the cell, unlike in HSE06.", "HSE06": 0.43, "screened hybrid": 0.36, "r²SCAN+rVV10": 0.37, "rev-vdW-DF2": 0.18}, {"member": "In_ad", "note": "HSE06's gap is 1.91 eV. In rev-vdW-DF2 a carrier spreads over the cell, unlike in HSE06.", "HSE06": 0.41, "screened hybrid": 0.42, "r²SCAN+rVV10": 0.48, "rev-vdW-DF2": 0.38}, {"member": "Sb_ad", "note": "HSE06's gap is 1.91 eV.", "HSE06": -0.06, "screened hybrid": 0.0, "r²SCAN+rVV10": 0.01, "rev-vdW-DF2": 0.03}, {"member": "Hf_ad", "note": "HSE06's gap is 1.91 eV. In HSE06 the neutral adatom has moved one of the sheet's atoms 1.3 Å off its site, so this level may join two forms. At the charge -1, r²SCAN+rVV10 has another shape or spin than HSE06, and rev-vdW-DF2 starts from that. At the charge 0 the same atoms were 2.9 eV lower as another defect, in HSE06, which isn't counted. At the charge -1 the same atoms were 1.7 eV lower as another defect, in r²SCAN+rVV10's rough search, which isn't counted.", "HSE06": 0.83, "screened hybrid": 0.77, "r²SCAN+rVV10": 0.76, "rev-vdW-DF2": 0.45}, {"member": "Pt_ad", "note": "HSE06's gap is 1.91 eV. In HSE06 the neutral adatom has moved one of the sheet's atoms 1.4 Å off its site, so this isn't a plain adatom's value. In HSE06 the charge -1 is never the lowest (negative U).", "HSE06": 0.51, "screened hybrid": 0.43, "r²SCAN+rVV10": 0.44}, {"member": "Au_ad", "note": "HSE06's gap is 1.91 eV.", "HSE06": 0.11, "screened hybrid": 0.1, "r²SCAN+rVV10": 0.12, "rev-vdW-DF2": -0.15}, {"member": "Bi_ad", "note": "HSE06's gap is 1.91 eV.", "HSE06": 0.18, "screened hybrid": 0.22, "r²SCAN+rVV10": 0.22, "rev-vdW-DF2": 0.16}], "agreement": {"margin": 0.1, "all methods": {"on_each_member's_sign": {"agree": 16, "disagree": 2, "too_close_to_tell": 4}, "on_each_pair's_order": {"agree": 151, "disagree": 23, "too_close_to_tell": 57}}, "screened hybrid against HSE06": {"on_each_member's_sign": {"agree": 19, "disagree": 0, "too_close_to_tell": 3}, "on_each_pair's_order": {"agree": 188, "disagree": 0, "too_close_to_tell": 43}, "mean_difference": 0.00182, "mean_absolute_difference_as_percent_of_the_mean_size": 12.1, "mean_absolute_difference_in_changes_between_members_as_percent_of_their_mean_size": 14.2}, "r²SCAN+rVV10 against HSE06": {"on_each_member's_sign": {"agree": 19, "disagree": 0, "too_close_to_tell": 3}, "on_each_pair's_order": {"agree": 186, "disagree": 0, "too_close_to_tell": 45}, "mean_difference": 0.0241, "mean_absolute_difference_as_percent_of_the_mean_size": 19.5, "mean_absolute_difference_in_changes_between_members_as_percent_of_their_mean_size": 21.5}, "rev-vdW-DF2 against HSE06": {"on_each_member's_sign": {"agree": 13, "disagree": 2, "too_close_to_tell": 4}, "on_each_pair's_order": {"agree": 105, "disagree": 23, "too_close_to_tell": 43}, "mean_difference": -0.0163, "mean_absolute_difference_as_percent_of_the_mean_size": 59.6, "mean_absolute_difference_in_changes_between_members_as_percent_of_their_mean_size": 68.4}}}]}